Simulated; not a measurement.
{"formula": "Lu6Si4O17", "space_group": "P2/c", "property": "electronic permittivity and Born charges", "method": {"name": "HSE06 perturbation theory, with the ions held, on the structure from r²SCAN", "program": "dft", "known_error": "In our tests of HSE06 on 19 crystals without moments, the electronic permittivity was typically 2% from the measured one, and at worst 35% too low."}, "notes": ["The indices and the reflectance, at normal incidence, hold well below the gap and above the vibrations, and the polarisability is by Clausius and Mossotti's relation. A single permittivity is a mean over directions, and the single index and the reflectance follow from the mean electronic permittivity. The principal indices are listed lowest first, and the birefringence is their spread.", "Tensors have x along a and y in the plane of a and b, and a Born tensor is that of the atom at its site's listed position, with a row for each direction of the field. An element's sites are numbered in the structure's order.", "The structure's stability wasn't tested in HSE06.", "The remaining notes are on the crystal's structure and ground state.", "The gap in r²SCAN is typically 20 to 30% too narrow, by our tests."], "structure": {"cell": {"a": 10.612, "b": 6.734, "c": 10.361, "beta": 112.04}, "sites": [["Lu", "4g", 0.0745, 0.1557, 0.4277], ["Lu", "4g", 0.3264, 0.4013, 0.6989], ["Lu", "4g", 0.4531, 0.2526, 0.0339], ["Si", "4g", 0.1139, 0.3664, 0.8952], ["Si", "4g", 0.2773, 0.0793, 0.2356], ["O", "2e", 0, 0.5466, 0.25], ["O", "4g", 0.0565, 0.1696, 0.9455], ["O", "4g", 0.1335, 0.1427, 0.2477], ["O", "4g", 0.1432, 0.4524, 0.5066], ["O", "4g", 0.2531, 0.3296, 0.8692], ["O", "4g", 0.2565, 0.0983, 0.6227], ["O", "4g", 0.3478, 0.2709, 0.1909], ["O", "4g", 0.3902, 0.0186, 0.3875], ["O", "4g", 0.4813, 0.4162, 0.61]], "relaxed_in": "r²SCAN", "starting_structure": "a guess, made by putting other elements into another crystal's structure, and relaxing or resizing it with learned potentials"}, "values": {"electronic_permittivity": 3.12, "refractive_index": 1.77, "principal_refractive_indices": [1.753, 1.763, 1.779], "birefringence": 0.025, "reflectance_below_the_gap": 0.077, "electronic_polarisability_Å3_per_formula_unit": 33.9, "electronic_permittivity_tensor": [[3.07, 0, 0], [0, 3.11, 0], [0, 0, 3.16]], "born_charges_e": [{"site": "Lu1", "mean": 3.7, "tensor": [[3.52, 0.18, -0.04], [0.11, 3.68, 0.15], [0.04, 0.09, 3.9]]}, {"site": "Lu2", "mean": 3.6, "tensor": [[3.63, 0.52, -0.01], [0.5, 3.5, -0.01], [0.07, -0.08, 3.67]]}, {"site": "Lu3", "mean": 3.59, "tensor": [[3.24, -0.12, -0.09], [-0.13, 3.72, -0.05], [-0.11, -0.04, 3.81]]}, {"site": "Si1", "mean": 3.45, "tensor": [[3.62, 0.14, 0.12], [0.16, 3.4, 0.15], [0.04, -0.16, 3.34]]}, {"site": "Si2", "mean": 3.31, "tensor": [[3.41, 0.16, 0.15], [0.19, 3.3, 0.03], [0.04, -0.04, 3.21]]}, {"site": "O1", "mean": -1.95, "tensor": [[-1.61, 0, -0.79], [0, -1.54, 0], [-0.68, 0, -2.72]]}, {"site": "O2", "mean": -2.09, "tensor": [[-2.05, -0.35, 0.43], [-0.37, -2.61, 0.2], [0.45, 0.29, -1.6]]}, {"site": "O3", "mean": -2.07, "tensor": [[-2.77, 0.27, 0.17], [0.26, -1.27, -0.05], [0.1, -0.01, -2.15]]}, {"site": "O4", "mean": -2.05, "tensor": [[-1.55, -0.19, -0.39], [-0.16, -2.5, 0.27], [-0.38, 0.3, -2.12]]}, {"site": "O5", "mean": -2.05, "tensor": [[-2.81, 0.07, 0.2], [0.19, -1.36, 0.14], [0.17, 0.18, -1.97]]}, {"site": "O6", "mean": -2.04, "tensor": [[-1.47, -0.18, -0.35], [-0.17, -2.45, 0.29], [-0.3, 0.33, -2.2]]}, {"site": "O7", "mean": -2.09, "tensor": [[-1.91, -0.38, 0.3], [-0.42, -2.5, 0.2], [0.34, 0.21, -1.86]]}, {"site": "O8", "mean": -2.01, "tensor": [[-1.59, -0.29, -0.5], [-0.26, -2.18, 0.34], [-0.53, 0.26, -2.25]]}, {"site": "O9", "mean": -2.28, "tensor": [[-2.46, 0.25, 0.41], [0.23, -1.96, -0.04], [0.42, -0.01, -2.41]]}]}, "ground_state": {"method": "r²SCAN", "program": "dft", "energy_above_hull_meV_per_atom": 2, "magnetic_order": "none"}, "run_times": {"this_property": ["HSE06 single point (54 atoms, 9 k-points): 37 s on 16 vCPUs (AMD EPYC).", "HSE06 DFPT permittivity and Born charges with their ground state (54 atoms, 9 k-points, further k-points of its own for the field's response): 4.7 min on 32 vCPUs (Intel Xeon).", "Together these used 2.7 vCPU-hours."]}}